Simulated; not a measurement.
{"material": "amorphous Nb₁O₁.₈₂N₀.₄₅ on GaN", "family": "amorphous insulators on GaN and silicon carbide", "design": {"channel": "GaN", "host": "Nb", "guest": null, "share": 0.2, "nitrogen": 0.2}, "what": "one periodic stack of amorphous Nb₁O₁.₈₂N₀.₄₅ and GaN(0001), with two interfaces", "formula": "Ga120Nb33H18N137O66", "method": "Quenched from the melt with the learned potential PET-MAD, and partly relaxed in r²SCAN with the channel's inner planes held. The barriers use this stack's line-up, HSE06 edges for the channel, and dielectric-dependent PBE0 edges for the vibrating glass. The channel is two mirrored halves, whose backs are capped with hydrogen and face each other across a gap.", "check_against_measurements": {"summary": "Barriers for holes were compared with 18 photoemission values from three groups, mostly of simple oxides on GaN. A change of insulator within one group's values was 0.63 eV off, against 1.03 eV for predicting no change, but among the metal oxides alone it was hardly better than predicting no change. Barriers for electrons failed the same check (1.6 eV off, no better than no change), and oxynitrides, the interface's own dipole and the other properties are unchecked.", "properties": {"barrier for holes": {"bar": "missed, with an error in a change of 0.63 eV, where 0.5 was allowed and predicting no change gives 1.03", "least_change_taken_as_resolved": "0.65 eV"}}, "failed": {"barrier for electrons": "an error in a change of 1.63 eV, against a bar of 0.50 and 1.60 for predicting no change"}}, "known_limit": "Against 12 measured cases on GaN and SiC, ten of this method's conduction edges were within about 0.8 eV, as often high as low. MgO's was about 3 eV too low, and that of an oxide of Al and Ti 1.5 eV too high. So a change in the barrier for electrons between insulators was no better than predicting none.", "caveats": ["By our own rule, a cell is partly crystallised if its cations' strongest Bragg peak is over half a perfect crystal's. Glassy ones have 0.15 to 0.4 of it, and some lie between.", "The hybrid's gaps of these glasses can miss those of real films by about 2 eV either way. Silica's is 9.9 eV against a measured 8.9 (Afanas'ev and Stesmans, 2000), and MgO's barriers on GaN are 2.3 eV for holes and 0.1 for electrons, against a measured 1.2 and 2.8 (Supardan and colleagues, 2019)."], "quench_ps": 13.8, "partly_crystallised": false, "strongest_bragg_peak_of_the_cations": 0.304, "barriers_ev": {"electrons": 0.18, "holes": 0.408}, "r2scan_gap_at_one_k_point_ev": 2.307, "largest_force_left_ev_angstrom": 0.102, "structure_from_learned_potential": {"lattice_angstrom": [[9.567, 5.524, 0.0], [-9.567, 5.524, 0.0], [0.0, 0.0, 49.315]], "sites_fractional": [["Ga", 0.001, 0.5042, 0.568], ["Ga", 0.1641, 0.838, 0.5673], ["Ga", 0.9985, 0.004, 0.5689], ["Ga", 0.1695, 0.3386, 0.569], ["Ga", 0.3326, 0.6691, 0.5681], ["Ga", 0.3382, 0.1745, 0.5715], ["Ga", 0.4996, 0.5058, 0.5696], ["Ga", 0.6649, 0.835, 0.5671], ["Ga", 0.5, 0.0049, 0.5687], ["Ga", 0.6686, 0.3371, 0.5689], ["Ga", 0.8336, 0.6711, 0.5681], ["Ga", 0.833, 0.1689, 0.5703], ["N", 0.1668, 0.6714, 0.5557], ["N", 0.3342, 0.0061, 0.5567], ["N", 0.1691, 0.17, 0.5572], ["N", 0.334, 0.5036, 0.5549], ["N", 0.4984, 0.838, 0.556], ["N", 0.5031, 0.339, 0.5563], ["N", 0.6663, 0.6691, 0.5556], ["N", 0.8321, 0.0047, 0.5555], ["N", 0.6685, 0.1704, 0.5561], ["N", 0.8331, 0.5032, 0.5555], ["N", 0.9973, 0.8376, 0.5546], ["N", 0.9993, 0.3346, 0.5568], ["Ga", 0.1668, 0.6672, 0.5161], ["Ga", 0.3338, 0.0017, 0.5167], ["Ga", 0.1676, 0.167, 0.5171], ["Ga", 0.3337, 0.5002, 0.5161], ["Ga", 0.4996, 0.834, 0.5162], ["Ga", 0.5003, 0.334, 0.5168], ["Ga", 0.6664, 0.6662, 0.5162], ["Ga", 0.8336, 0.0011, 0.5163], ["Ga", 0.6675, 0.1674, 0.5165], ["Ga", 0.8329, 0.5002, 0.5162], ["Ga", 0.9992, 0.8338, 0.5158], ["Ga", 0.9997, 0.3329, 0.5167], ["N", 0.0, 0.5, 0.5033], ["N", 0.1667, 0.8333, 0.5033], ["N", 0.0, 0.0, 0.5033], ["N", 0.1667, 0.3333, 0.5033], ["N", 0.3333, 0.6667, 0.5033], ["N", 0.3333, 0.1667, 0.5033], ["N", 0.5, 0.5, 0.5033], ["N", 0.6667, 0.8333, 0.5033], ["N", 0.5, 0.0, 0.5033], ["N", 0.6667, 0.3333, 0.5033], ["N", 0.8333, 0.6667, 0.5033], ["N", 0.8333, 0.1667, 0.5033], ["Ga", 0.0, 0.5, 0.4636], ["Ga", 0.1667, 0.8333, 0.4636], ["Ga", 0.0, 0.0, 0.4636], ["Ga", 0.1667, 0.3333, 0.4636], ["Ga", 0.3333, 0.6667, 0.4636], ["Ga", 0.3333, 0.1667, 0.4636], ["Ga", 0.5, 0.5, 0.4636], ["Ga", 0.6667, 0.8333, 0.4636], ["Ga", 0.5, 0.0, 0.4636], ["Ga", 0.6667, 0.3333, 0.4636], ["Ga", 0.8333, 0.6667, 0.4636], ["Ga", 0.8333, 0.1667, 0.4636], ["N", 0.1667, 0.6667, 0.4506], ["N", 0.3333, 1.0, 0.4506], ["N", 0.1667, 0.1667, 0.4506], ["N", 0.3333, 0.5, 0.4506], ["N", 0.5, 0.8333, 0.4506], ["N", 0.5, 0.3333, 0.4506], ["N", 0.6667, 0.6667, 0.4506], ["N", 0.8333, 1.0, 0.4506], ["N", 0.6667, 0.1667, 0.4506], ["N", 0.8333, 0.5, 0.4506], ["N", 0.0, 0.8333, 0.4506], ["N", 1.0, 0.3333, 0.4506], ["Ga", 0.1667, 0.6667, 0.4109], ["Ga", 0.3333, 1.0, 0.4109], ["Ga", 0.1667, 0.1667, 0.4109], ["Ga", 0.3333, 0.5, 0.4109], ["Ga", 0.5, 0.8333, 0.4109], ["Ga", 0.5, 0.3333, 0.4109], ["Ga", 0.6667, 0.6667, 0.4109], ["Ga", 0.8333, 1.0, 0.4109], ["Ga", 0.6667, 0.1667, 0.4109], ["Ga", 0.8333, 0.5, 0.4109], ["Ga", 0.0, 0.8333, 0.4109], ["Ga", 1.0, 0.3333, 0.4109], ["N", 0.0, 0.5, 0.398], ["N", 0.1667, 0.8333, 0.398], ["N", 0.0, 0.0, 0.398], ["N", 0.1667, 0.3333, 0.398], ["N", 0.3333, 0.6667, 0.398], ["N", 0.3333, 0.1667, 0.398], ["N", 0.5, 0.5, 0.398], ["N", 0.6667, 0.8333, 0.398], ["N", 0.5, 0.0, 0.398], ["N", 0.6667, 0.3333, 0.398], ["N", 0.8333, 0.6667, 0.398], ["N", 0.8333, 0.1667, 0.398], ["Ga", 0.0, 0.5, 0.3583], ["Ga", 0.1667, 0.8333, 0.3583], ["Ga", 0.0, 0.0, 0.3583], ["Ga", 0.1667, 0.3333, 0.3583], ["Ga", 0.3333, 0.6667, 0.3583], ["Ga", 0.3333, 0.1667, 0.3583], ["Ga", 0.5, 0.5, 0.3583], ["Ga", 0.6667, 0.8333, 0.3583], ["Ga", 0.5, 0.0, 0.3583], ["Ga", 0.6667, 0.3333, 0.3583], ["Ga", 0.8333, 0.6667, 0.3583], ["Ga", 0.8333, 0.1667, 0.3583], ["N", 0.1667, 0.6667, 0.3453], ["N", 0.3333, 1.0, 0.3453], ["N", 0.1667, 0.1667, 0.3453], ["N", 0.3333, 0.5, 0.3453], ["N", 0.5, 0.8333, 0.3453], ["N", 0.5, 0.3333, 0.3453], ["N", 0.6667, 0.6667, 0.3453], ["N", 0.8333, 1.0, 0.3453], ["N", 0.6667, 0.1667, 0.3453], ["N", 0.8333, 0.5, 0.3453], ["N", 0.0, 0.8333, 0.3453], ["N", 1.0, 0.3333, 0.3453], ["H", 0.3333, 1.0, 0.3246], ["H", 0.1667, 0.1667, 0.3246], ["H", 0.3333, 0.5, 0.3246], ["H", 0.5, 0.8333, 0.3246], ["H", 0.6667, 0.6667, 0.3246], ["H", 0.6667, 0.1667, 0.3246], ["H", 0.8333, 0.5, 0.3246], ["H", 0.0, 0.8333, 0.3246], ["H", 1.0, 0.3333, 0.3246], ["Ga", 0.9982, 0.4972, 0.999], ["Ga", 0.1686, 0.8309, 0.9992], ["Ga", 0.0028, 0.0005, 0.0002], ["Ga", 0.1666, 0.3326, 0.0023], ["Ga", 0.3339, 0.6655, 0.0003], ["Ga", 0.3381, 0.1666, 1.0], ["Ga", 0.5015, 0.4992, 0.9999], ["Ga", 0.668, 0.8319, 0.0003], ["Ga", 0.5009, 0.0001, 0.0019], ["Ga", 0.6675, 0.336, 0.0028], ["Ga", 0.835, 0.6657, 0.999], ["Ga", 0.8309, 0.1647, 0.0003], ["N", 0.1651, 0.6623, 0.0126], ["N", 0.3326, 0.9985, 0.0132], ["N", 0.1697, 0.1656, 0.0124], ["N", 0.3354, 0.5004, 0.0137], ["N", 0.502, 0.8319, 0.0132], ["N", 0.4995, 0.3341, 0.0136], ["N", 0.6681, 0.6647, 0.0126], ["N", 0.8351, 0.0008, 0.0128], ["N", 0.666, 0.1663, 0.0139], ["N", 0.8369, 0.5038, 0.0135], ["N", 0.0028, 0.833, 0.0122], ["N", 0.998, 0.3309, 0.013], ["Ga", 0.1662, 0.6658, 0.0523], ["Ga", 0.3328, 0.9996, 0.0527], ["Ga", 0.1672, 0.1662, 0.0526], ["Ga", 0.3343, 0.5007, 0.0529], ["Ga", 0.5004, 0.8327, 0.0528], ["Ga", 0.4995, 0.3336, 0.053], ["Ga", 0.6671, 0.6661, 0.0524], ["Ga", 0.8337, 0.0003, 0.0525], ["Ga", 0.6667, 0.1664, 0.0532], ["Ga", 0.8348, 0.5016, 0.0528], ["Ga", 0.0005, 0.8329, 0.0521], ["Ga", 0.9994, 0.3334, 0.0526], ["N", 0.0, 0.5, 0.0656], ["N", 0.1667, 0.8333, 0.0656], ["N", 0.0, 0.0, 0.0656], ["N", 0.1667, 0.3333, 0.0656], ["N", 0.3333, 0.6667, 0.0656], ["N", 0.3333, 0.1667, 0.0656], ["N", 0.5, 0.5, 0.0656], ["N", 0.6667, 0.8333, 0.0656], ["N", 0.5, 0.0, 0.0656], ["N", 0.6667, 0.3333, 0.0656], ["N", 0.8333, 0.6667, 0.0656], ["N", 0.8333, 0.1667, 0.0656], ["Ga", 0.0, 0.5, 0.1053], ["Ga", 0.1667, 0.8333, 0.1053], ["Ga", 0.0, 0.0, 0.1053], ["Ga", 0.1667, 0.3333, 0.1053], ["Ga", 0.3333, 0.6667, 0.1053], ["Ga", 0.3333, 0.1667, 0.1053], ["Ga", 0.5, 0.5, 0.1053], ["Ga", 0.6667, 0.8333, 0.1053], ["Ga", 0.5, 0.0, 0.1053], ["Ga", 0.6667, 0.3333, 0.1053], ["Ga", 0.8333, 0.6667, 0.1053], ["Ga", 0.8333, 0.1667, 0.1053], ["N", 0.1667, 0.6667, 0.1183], ["N", 0.3333, 1.0, 0.1183], ["N", 0.1667, 0.1667, 0.1183], ["N", 0.3333, 0.5, 0.1183], ["N", 0.5, 0.8333, 0.1183], ["N", 0.5, 0.3333, 0.1183], ["N", 0.6667, 0.6667, 0.1183], ["N", 0.8333, 1.0, 0.1183], ["N", 0.6667, 0.1667, 0.1183], ["N", 0.8333, 0.5, 0.1183], ["N", 0.0, 0.8333, 0.1183], ["N", 1.0, 0.3333, 0.1183], ["Ga", 0.1667, 0.6667, 0.158], ["Ga", 0.3333, 1.0, 0.158], ["Ga", 0.1667, 0.1667, 0.158], ["Ga", 0.3333, 0.5, 0.158], ["Ga", 0.5, 0.8333, 0.158], ["Ga", 0.5, 0.3333, 0.158], ["Ga", 0.6667, 0.6667, 0.158], ["Ga", 0.8333, 1.0, 0.158], ["Ga", 0.6667, 0.1667, 0.158], ["Ga", 0.8333, 0.5, 0.158], ["Ga", 0.0, 0.8333, 0.158], ["Ga", 1.0, 0.3333, 0.158], ["N", 0.0, 0.5, 0.171], ["N", 0.1667, 0.8333, 0.171], ["N", 0.0, 0.0, 0.171], ["N", 0.1667, 0.3333, 0.171], ["N", 0.3333, 0.6667, 0.171], ["N", 0.3333, 0.1667, 0.171], ["N", 0.5, 0.5, 0.171], ["N", 0.6667, 0.8333, 0.171], ["N", 0.5, 0.0, 0.171], ["N", 0.6667, 0.3333, 0.171], ["N", 0.8333, 0.6667, 0.171], ["N", 0.8333, 0.1667, 0.171], ["Ga", 0.0, 0.5, 0.2107], ["Ga", 0.1667, 0.8333, 0.2107], ["Ga", 0.0, 0.0, 0.2107], ["Ga", 0.1667, 0.3333, 0.2107], ["Ga", 0.3333, 0.6667, 0.2107], ["Ga", 0.3333, 0.1667, 0.2107], ["Ga", 0.5, 0.5, 0.2107], ["Ga", 0.6667, 0.8333, 0.2107], ["Ga", 0.5, 0.0, 0.2107], ["Ga", 0.6667, 0.3333, 0.2107], ["Ga", 0.8333, 0.6667, 0.2107], ["Ga", 0.8333, 0.1667, 0.2107], ["N", 0.1667, 0.6667, 0.2236], ["N", 0.3333, 1.0, 0.2236], ["N", 0.1667, 0.1667, 0.2236], ["N", 0.3333, 0.5, 0.2236], ["N", 0.5, 0.8333, 0.2236], ["N", 0.5, 0.3333, 0.2236], ["N", 0.6667, 0.6667, 0.2236], ["N", 0.8333, 1.0, 0.2236], ["N", 0.6667, 0.1667, 0.2236], ["N", 0.8333, 0.5, 0.2236], ["N", 0.0, 0.8333, 0.2236], ["N", 1.0, 0.3333, 0.2236], ["H", 0.3333, 1.0, 0.2443], ["H", 0.1667, 0.1667, 0.2443], ["H", 0.3333, 0.5, 0.2443], ["H", 0.5, 0.8333, 0.2443], ["H", 0.6667, 0.6667, 0.2443], ["H", 0.6667, 0.1667, 0.2443], ["H", 0.8333, 0.5, 0.2443], ["H", 0.0, 0.8333, 0.2443], ["H", 1.0, 0.3333, 0.2443], ["O", 0.4496, 0.9336, 0.8019], ["O", 0.03, 0.5524, 0.8639], ["O", 0.8385, 0.8567, 0.6501], ["Nb", 0.7947, 0.9577, 0.627], ["Nb", 0.5908, 0.0634, 0.7759], ["Nb", 0.0774, 0.4872, 0.8934], ["N", 0.8484, 0.3774, 0.6559], ["N", 0.0059, 0.9165, 0.7032], ["Nb", 0.0893, 0.2245, 0.7863], ["O", 0.9857, 0.5117, 0.6051], ["N", 0.4221, 0.0401, 0.7524], ["N", 0.1392, 0.3988, 0.8653], ["Nb", 0.804, 0.1489, 0.7136], ["Nb", 0.3721, 0.8843, 0.8372], ["N", 0.062, 0.8511, 0.7551], ["N", 0.6943, 0.2222, 0.7964], ["O", 0.6875, 0.3359, 0.6075], ["Nb", 0.8602, 0.3576, 0.7773], ["O", 0.3497, 0.28, 0.9098], ["N", 0.3097, 0.9752, 0.9163], ["O", 0.7774, 0.9014, 0.9113], ["O", 0.519, 0.6414, 0.8911], ["O", 0.9466, 0.1028, 0.8039], ["N", 0.8727, 0.5181, 0.7573], ["Nb", 0.5963, 0.8201, 0.8885], ["O", 0.1531, 0.5033, 0.7087], ["O", 0.6824, 0.3526, 0.9661], ["Nb", 0.3574, 0.8364, 0.9437], ["Nb", 0.8656, 0.5216, 0.6294], ["Nb", 0.0122, 0.3914, 0.68], ["O", 0.6606, 0.8332, 0.6047], ["O", 0.6712, 0.4711, 0.6516], ["O", 0.3614, 0.392, 0.6528], ["O", 0.2641, 0.6831, 0.8292], ["N", 0.3403, 0.6629, 0.9607], ["O", 0.1714, 0.6756, 0.9119], ["Nb", 0.3266, 0.4955, 0.9468], ["Nb", 0.927, 0.9388, 0.8799], ["Nb", 0.0003, 0.85, 0.6261], ["N", 0.0794, 0.7072, 0.7088], ["O", 0.4278, 0.7037, 0.6563], ["O", 0.7584, 0.8662, 0.8617], ["Nb", 0.2257, 0.0634, 0.8305], ["O", 0.9734, 0.6798, 0.6502], ["Nb", 0.1526, 0.8303, 0.8987], ["N", 0.9549, 0.2073, 0.6872], ["O", 0.5033, 0.8771, 0.8589], ["N", 0.2434, 0.7312, 0.7558], ["O", 0.2114, 0.8476, 0.8636], ["O", 0.1456, 0.9519, 0.6531], ["N", 0.4868, 0.5076, 0.6079], ["O", 0.1993, 0.8198, 0.9627], ["O", 0.9592, 0.4613, 0.9622], ["O", 0.5181, 0.0412, 0.6064], ["O", 0.093, 0.1341, 0.752], ["O", 0.8054, 0.1732, 0.9627], ["O", 0.7815, 0.5543, 0.7029], ["Nb", 0.233, 0.8831, 0.7702], ["O", 0.8459, 0.6704, 0.606], ["O", 0.2737, 0.2332, 0.8551], ["O", 0.1887, 0.3687, 0.6058], ["O", 0.8193, 0.9993, 0.7286], ["O", 0.5057, 0.6228, 0.7617], ["O", 0.9104, 0.3632, 0.9097], ["O", 0.7421, 0.191, 0.748], ["Nb", 0.8005, 0.3169, 0.9453], ["O", 0.2, 0.8983, 0.8089], ["Nb", 0.2133, 0.2902, 0.8841], ["Nb", 0.5026, 0.8507, 0.6789], ["O", 0.3698, 0.1717, 0.9629], ["O", 0.3286, 0.6554, 0.6051], ["O", 0.0434, 0.1339, 0.8922], ["O", 0.0011, 0.3175, 0.7669], ["Nb", 0.1246, 0.4959, 0.8316], ["Nb", 0.6154, 0.7726, 0.7445], ["O", 0.8433, 0.6903, 0.9611], ["O", 0.4802, 0.4942, 0.9619], ["O", 0.239, 0.4532, 0.9114], ["O", 0.8124, 0.1482, 0.6091], ["Nb", 0.4202, 0.1731, 0.9274], ["O", 0.1812, 0.3531, 0.9649], ["N", 0.9632, 0.9853, 0.6067], ["O", 0.793, 0.7577, 0.7421], ["O", 0.7014, 0.8337, 0.9634], ["O", 0.1814, 0.3962, 0.8095], ["O", 0.5673, 0.2016, 0.6577], ["O", 0.228, 0.1632, 0.801], ["O", 0.6201, 0.0574, 0.7002], ["Nb", 0.6535, 0.1594, 0.6296], ["O", 0.6603, 0.9998, 0.6508], ["O", 0.3948, 0.0734, 0.8409], ["N", 0.5026, 0.7634, 0.7121], ["O", 0.2858, 0.0717, 0.7041], ["O", 0.4892, 0.8524, 0.9148], ["Nb", 0.9724, 0.9548, 0.7377], ["O", 0.6053, 0.2309, 0.9212], ["Nb", 0.4812, 0.3714, 0.6303], ["Nb", 0.1489, 0.8932, 0.688], ["Nb", 0.9081, 0.6551, 0.733], ["O", 0.3771, 0.2125, 0.6081], ["O", 0.0514, 0.9723, 0.8502], ["Nb", 0.2426, 0.6929, 0.7183], ["O", 0.9676, 0.4534, 0.8098], ["O", 0.1515, 0.473, 0.6528], ["O", 0.9936, 0.9901, 0.9622], ["O", 0.5674, 0.2725, 0.7094], ["O", 0.6351, 0.9201, 0.7683], ["O", 0.49, 0.9776, 0.9643], ["O", 0.134, 0.8535, 0.6033], ["Nb", 0.8495, 0.8439, 0.9442], ["Nb", 0.7114, 0.3865, 0.6831], ["N", 0.3456, 0.8761, 0.6932], ["Nb", 0.306, 0.5134, 0.6284], ["Nb", 0.4513, 0.0799, 0.7142], ["N", 0.9782, 0.8354, 0.9043], ["O", 0.8484, 0.3525, 0.7064]]}, "structure_after_r2scan": {"lattice_angstrom": [[9.567, 5.524, 0.0], [-9.567, 5.524, 0.0], [0.0, 0.0, 49.315]], "sites_fractional": [["Ga", 0.0019, 0.5005, 0.5677], ["Ga", 0.165, 0.8344, 0.5675], ["Ga", 0.9997, 0.0003, 0.569], ["Ga", 0.1707, 0.3356, 0.569], ["Ga", 0.3338, 0.6652, 0.5689], ["Ga", 0.3384, 0.1707, 0.571], ["Ga", 0.5005, 0.502, 0.5696], ["Ga", 0.6656, 0.8321, 0.5669], ["Ga", 0.5006, 0.0019, 0.5688], ["Ga", 0.6687, 0.3334, 0.5691], ["Ga", 0.834, 0.6668, 0.568], ["Ga", 0.8338, 0.1653, 0.5703], ["N", 0.1684, 0.6682, 0.5559], ["N", 0.3345, 0.0025, 0.5566], ["N", 0.1696, 0.167, 0.5571], ["N", 0.3353, 0.501, 0.555], ["N", 0.4987, 0.8347, 0.5562], ["N", 0.5038, 0.3357, 0.5562], ["N", 0.6673, 0.6662, 0.5556], ["N", 0.8331, 0.0016, 0.5556], ["N", 0.6693, 0.1675, 0.5562], ["N", 0.8336, 0.4995, 0.5555], ["N", 0.9982, 0.8339, 0.5547], ["N", 0.0003, 0.3313, 0.5568], ["Ga", 0.1672, 0.667, 0.5163], ["Ga", 0.3338, 0.0012, 0.5167], ["Ga", 0.1675, 0.1667, 0.517], ["Ga", 0.3339, 0.5, 0.5162], ["Ga", 0.4994, 0.8335, 0.5164], ["Ga", 0.5005, 0.3338, 0.5168], ["Ga", 0.6665, 0.6658, 0.5162], ["Ga", 0.8338, 0.0009, 0.5163], ["Ga", 0.6676, 0.1672, 0.5166], ["Ga", 0.8328, 0.4998, 0.5162], ["Ga", 0.9993, 0.8335, 0.5159], ["Ga", 0.9999, 0.3324, 0.5167], ["N", 0.0, 0.5, 0.5033], ["N", 0.1667, 0.8333, 0.5033], ["N", 0.0, 0.0, 0.5033], ["N", 0.1667, 0.3333, 0.5033], ["N", 0.3333, 0.6667, 0.5033], ["N", 0.3333, 0.1667, 0.5033], ["N", 0.5, 0.5, 0.5033], ["N", 0.6667, 0.8333, 0.5033], ["N", 0.5, 0.0, 0.5033], ["N", 0.6667, 0.3333, 0.5033], ["N", 0.8333, 0.6667, 0.5033], ["N", 0.8333, 0.1667, 0.5033], ["Ga", 0.0, 0.5, 0.4636], ["Ga", 0.1667, 0.8333, 0.4636], ["Ga", 0.0, 0.0, 0.4636], ["Ga", 0.1667, 0.3333, 0.4636], ["Ga", 0.3333, 0.6667, 0.4636], ["Ga", 0.3333, 0.1667, 0.4636], ["Ga", 0.5, 0.5, 0.4636], ["Ga", 0.6667, 0.8333, 0.4636], ["Ga", 0.5, 0.0, 0.4636], ["Ga", 0.6667, 0.3333, 0.4636], ["Ga", 0.8333, 0.6667, 0.4636], ["Ga", 0.8333, 0.1667, 0.4636], ["N", 0.1667, 0.6667, 0.4506], ["N", 0.3333, 1.0, 0.4506], ["N", 0.1667, 0.1667, 0.4506], ["N", 0.3333, 0.5, 0.4506], ["N", 0.5, 0.8333, 0.4506], ["N", 0.5, 0.3333, 0.4506], ["N", 0.6667, 0.6667, 0.4506], ["N", 0.8333, 1.0, 0.4506], ["N", 0.6667, 0.1667, 0.4506], ["N", 0.8333, 0.5, 0.4506], ["N", 0.0, 0.8333, 0.4506], ["N", 1.0, 0.3333, 0.4506], ["Ga", 0.1667, 0.6667, 0.4109], ["Ga", 0.3333, 1.0, 0.4109], ["Ga", 0.1667, 0.1667, 0.4109], ["Ga", 0.3333, 0.5, 0.4109], ["Ga", 0.5, 0.8333, 0.4109], ["Ga", 0.5, 0.3333, 0.4109], ["Ga", 0.6667, 0.6667, 0.4109], ["Ga", 0.8333, 1.0, 0.4109], ["Ga", 0.6667, 0.1667, 0.4109], ["Ga", 0.8333, 0.5, 0.4109], ["Ga", 0.0, 0.8333, 0.4109], ["Ga", 1.0, 0.3333, 0.4109], ["N", 0.0, 0.5, 0.398], ["N", 0.1667, 0.8333, 0.398], ["N", 0.0, 0.0, 0.398], ["N", 0.1667, 0.3333, 0.398], ["N", 0.3333, 0.6667, 0.398], ["N", 0.3333, 0.1667, 0.398], ["N", 0.5, 0.5, 0.398], ["N", 0.6667, 0.8333, 0.398], ["N", 0.5, 0.0, 0.398], ["N", 0.6667, 0.3333, 0.398], ["N", 0.8333, 0.6667, 0.398], ["N", 0.8333, 0.1667, 0.398], ["Ga", 0.0, 0.5, 0.3583], ["Ga", 0.1667, 0.8333, 0.3583], ["Ga", 0.0, 0.0, 0.3583], ["Ga", 0.1667, 0.3333, 0.3583], ["Ga", 0.3333, 0.6667, 0.3583], ["Ga", 0.3333, 0.1667, 0.3583], ["Ga", 0.5, 0.5, 0.3583], ["Ga", 0.6667, 0.8333, 0.3583], ["Ga", 0.5, 0.0, 0.3583], ["Ga", 0.6667, 0.3333, 0.3583], ["Ga", 0.8333, 0.6667, 0.3583], ["Ga", 0.8333, 0.1667, 0.3583], ["N", 0.1667, 0.6667, 0.3453], ["N", 0.3333, 1.0, 0.3453], ["N", 0.1667, 0.1667, 0.3453], ["N", 0.3333, 0.5, 0.3453], ["N", 0.5, 0.8333, 0.3453], ["N", 0.5, 0.3333, 0.3453], ["N", 0.6667, 0.6667, 0.3453], ["N", 0.8333, 1.0, 0.3453], ["N", 0.6667, 0.1667, 0.3453], ["N", 0.8333, 0.5, 0.3453], ["N", 0.0, 0.8333, 0.3453], ["N", 1.0, 0.3333, 0.3453], ["H", 0.3333, 1.0, 0.3246], ["H", 0.1667, 0.1667, 0.3246], ["H", 0.3333, 0.5, 0.3246], ["H", 0.5, 0.8333, 0.3246], ["H", 0.6667, 0.6667, 0.3246], ["H", 0.6667, 0.1667, 0.3246], ["H", 0.8333, 0.5, 0.3246], ["H", 0.0, 0.8333, 0.3246], ["H", 1.0, 0.3333, 0.3246], ["Ga", 0.9964, 0.4975, 0.9991], ["Ga", 0.1671, 0.8311, 0.9995], ["Ga", 0.0003, 0.0001, 0.9997], ["Ga", 0.1645, 0.3322, 0.0022], ["Ga", 0.3321, 0.6659, 0.0002], ["Ga", 0.3366, 0.1665, 0.0001], ["Ga", 0.4993, 0.4991, 0.9993], ["Ga", 0.6671, 0.8321, 0.9999], ["Ga", 0.4992, 0.9995, 0.0014], ["Ga", 0.6662, 0.3365, 0.0026], ["Ga", 0.8334, 0.666, 0.9989], ["Ga", 0.8292, 0.1656, 0.9998], ["N", 0.1636, 0.6624, 0.0128], ["N", 0.3321, 0.9988, 0.0133], ["N", 0.1678, 0.1651, 0.0124], ["N", 0.3337, 0.5003, 0.0136], ["N", 0.501, 0.8321, 0.013], ["N", 0.4981, 0.3346, 0.0135], ["N", 0.6662, 0.6644, 0.0125], ["N", 0.8337, 0.0016, 0.0126], ["N", 0.6643, 0.1664, 0.0136], ["N", 0.8355, 0.5041, 0.0136], ["N", 0.0011, 0.8334, 0.0123], ["N", 0.9963, 0.331, 0.013], ["Ga", 0.1659, 0.6658, 0.0523], ["Ga", 0.3329, 0.9997, 0.0527], ["Ga", 0.1668, 0.166, 0.0525], ["Ga", 0.3342, 0.5007, 0.0528], ["Ga", 0.5003, 0.8328, 0.0526], ["Ga", 0.4994, 0.3339, 0.0529], ["Ga", 0.6667, 0.666, 0.0522], ["Ga", 0.8334, 0.0005, 0.0523], ["Ga", 0.6664, 0.1664, 0.053], ["Ga", 0.8346, 0.5017, 0.0527], ["Ga", 0.0002, 0.833, 0.0521], ["Ga", 0.999, 0.3333, 0.0526], ["N", 0.0, 0.5, 0.0656], ["N", 0.1667, 0.8333, 0.0656], ["N", 0.0, 0.0, 0.0656], ["N", 0.1667, 0.3333, 0.0656], ["N", 0.3333, 0.6667, 0.0656], ["N", 0.3333, 0.1667, 0.0656], ["N", 0.5, 0.5, 0.0656], ["N", 0.6667, 0.8333, 0.0656], ["N", 0.5, 0.0, 0.0656], ["N", 0.6667, 0.3333, 0.0656], ["N", 0.8333, 0.6667, 0.0656], ["N", 0.8333, 0.1667, 0.0656], ["Ga", 0.0, 0.5, 0.1053], ["Ga", 0.1667, 0.8333, 0.1053], ["Ga", 0.0, 0.0, 0.1053], ["Ga", 0.1667, 0.3333, 0.1053], ["Ga", 0.3333, 0.6667, 0.1053], ["Ga", 0.3333, 0.1667, 0.1053], ["Ga", 0.5, 0.5, 0.1053], ["Ga", 0.6667, 0.8333, 0.1053], ["Ga", 0.5, 0.0, 0.1053], ["Ga", 0.6667, 0.3333, 0.1053], ["Ga", 0.8333, 0.6667, 0.1053], ["Ga", 0.8333, 0.1667, 0.1053], ["N", 0.1667, 0.6667, 0.1183], ["N", 0.3333, 1.0, 0.1183], ["N", 0.1667, 0.1667, 0.1183], ["N", 0.3333, 0.5, 0.1183], ["N", 0.5, 0.8333, 0.1183], ["N", 0.5, 0.3333, 0.1183], ["N", 0.6667, 0.6667, 0.1183], ["N", 0.8333, 1.0, 0.1183], ["N", 0.6667, 0.1667, 0.1183], ["N", 0.8333, 0.5, 0.1183], ["N", 0.0, 0.8333, 0.1183], ["N", 1.0, 0.3333, 0.1183], ["Ga", 0.1667, 0.6667, 0.158], ["Ga", 0.3333, 1.0, 0.158], ["Ga", 0.1667, 0.1667, 0.158], ["Ga", 0.3333, 0.5, 0.158], ["Ga", 0.5, 0.8333, 0.158], ["Ga", 0.5, 0.3333, 0.158], ["Ga", 0.6667, 0.6667, 0.158], ["Ga", 0.8333, 1.0, 0.158], ["Ga", 0.6667, 0.1667, 0.158], ["Ga", 0.8333, 0.5, 0.158], ["Ga", 0.0, 0.8333, 0.158], ["Ga", 1.0, 0.3333, 0.158], ["N", 0.0, 0.5, 0.171], ["N", 0.1667, 0.8333, 0.171], ["N", 0.0, 0.0, 0.171], ["N", 0.1667, 0.3333, 0.171], ["N", 0.3333, 0.6667, 0.171], ["N", 0.3333, 0.1667, 0.171], ["N", 0.5, 0.5, 0.171], ["N", 0.6667, 0.8333, 0.171], ["N", 0.5, 0.0, 0.171], ["N", 0.6667, 0.3333, 0.171], ["N", 0.8333, 0.6667, 0.171], ["N", 0.8333, 0.1667, 0.171], ["Ga", 0.0, 0.5, 0.2107], ["Ga", 0.1667, 0.8333, 0.2107], ["Ga", 0.0, 0.0, 0.2107], ["Ga", 0.1667, 0.3333, 0.2107], ["Ga", 0.3333, 0.6667, 0.2107], ["Ga", 0.3333, 0.1667, 0.2107], ["Ga", 0.5, 0.5, 0.2107], ["Ga", 0.6667, 0.8333, 0.2107], ["Ga", 0.5, 0.0, 0.2107], ["Ga", 0.6667, 0.3333, 0.2107], ["Ga", 0.8333, 0.6667, 0.2107], ["Ga", 0.8333, 0.1667, 0.2107], ["N", 0.1667, 0.6667, 0.2236], ["N", 0.3333, 1.0, 0.2236], ["N", 0.1667, 0.1667, 0.2236], ["N", 0.3333, 0.5, 0.2236], ["N", 0.5, 0.8333, 0.2236], ["N", 0.5, 0.3333, 0.2236], ["N", 0.6667, 0.6667, 0.2236], ["N", 0.8333, 1.0, 0.2236], ["N", 0.6667, 0.1667, 0.2236], ["N", 0.8333, 0.5, 0.2236], ["N", 0.0, 0.8333, 0.2236], ["N", 1.0, 0.3333, 0.2236], ["H", 0.3333, 1.0, 0.2443], ["H", 0.1667, 0.1667, 0.2443], ["H", 0.3333, 0.5, 0.2443], ["H", 0.5, 0.8333, 0.2443], ["H", 0.6667, 0.6667, 0.2443], ["H", 0.6667, 0.1667, 0.2443], ["H", 0.8333, 0.5, 0.2443], ["H", 0.0, 0.8333, 0.2443], ["H", 1.0, 0.3333, 0.2443], ["O", 0.4266, 0.9302, 0.8005], ["O", 0.024, 0.5567, 0.8638], ["O", 0.8393, 0.8455, 0.6498], ["Nb", 0.7999, 0.9495, 0.6267], ["Nb", 0.5884, 0.0586, 0.7768], ["Nb", 0.0705, 0.4931, 0.8935], ["N", 0.8441, 0.3599, 0.6552], ["N", 0.0083, 0.9448, 0.702], ["Nb", 0.0938, 0.2286, 0.785], ["O", 0.9863, 0.5017, 0.6048], ["N", 0.4216, 0.0359, 0.7524], ["N", 0.1328, 0.403, 0.8653], ["Nb", 0.8081, 0.1485, 0.7156], ["Nb", 0.3585, 0.8839, 0.837], ["N", 0.0841, 0.8722, 0.7533], ["N", 0.6952, 0.2117, 0.7988], ["O", 0.6844, 0.3312, 0.6077], ["Nb", 0.8498, 0.3512, 0.778], ["O", 0.34, 0.2857, 0.9109], ["N", 0.3017, 0.9795, 0.9166], ["O", 0.7592, 0.8819, 0.9109], ["O", 0.5094, 0.6418, 0.8848], ["O", 0.9539, 0.0873, 0.7998], ["N", 0.8583, 0.512, 0.7584], ["Nb", 0.5862, 0.8203, 0.8869], ["O", 0.1452, 0.4997, 0.7069], ["O", 0.68, 0.3583, 0.966], ["Nb", 0.3498, 0.834, 0.9434], ["Nb", 0.8626, 0.5076, 0.6285], ["Nb", 0.0102, 0.3772, 0.679], ["O", 0.6636, 0.8274, 0.6044], ["O", 0.6724, 0.4619, 0.6524], ["O", 0.3633, 0.3765, 0.6525], ["O", 0.2551, 0.6836, 0.8285], ["N", 0.3321, 0.6601, 0.961], ["O", 0.1598, 0.6789, 0.9128], ["Nb", 0.3176, 0.4927, 0.9468], ["Nb", 0.9185, 0.9466, 0.88], ["Nb", 0.9988, 0.8352, 0.6265], ["N", 0.0645, 0.7096, 0.7088], ["O", 0.4289, 0.6839, 0.6575], ["O", 0.754, 0.896, 0.8612], ["Nb", 0.2136, 0.0603, 0.8295], ["O", 0.9651, 0.6631, 0.65], ["Nb", 0.145, 0.8346, 0.8988], ["N", 0.9501, 0.1936, 0.6884], ["O", 0.4936, 0.883, 0.858], ["N", 0.2271, 0.719, 0.7563], ["O", 0.2036, 0.848, 0.8633], ["O", 0.1414, 0.9344, 0.6541], ["N", 0.4915, 0.498, 0.6079], ["O", 0.1957, 0.8208, 0.9631], ["O", 0.9567, 0.4632, 0.9624], ["O", 0.5205, 0.0347, 0.6064], ["O", 0.1164, 0.1561, 0.7504], ["O", 0.801, 0.1766, 0.9625], ["O", 0.7703, 0.542, 0.7045], ["Nb", 0.2414, 0.881, 0.7708], ["O", 0.8441, 0.6589, 0.6058], ["O", 0.2577, 0.2282, 0.8561], ["O", 0.193, 0.3587, 0.6058], ["O", 0.8328, 0.0129, 0.7349], ["O", 0.511, 0.6212, 0.7585], ["O", 0.9018, 0.3688, 0.9096], ["O", 0.7259, 0.1907, 0.7486], ["Nb", 0.7972, 0.3214, 0.9452], ["O", 0.1826, 0.8966, 0.8092], ["Nb", 0.2057, 0.293, 0.8844], ["Nb", 0.5137, 0.8365, 0.679], ["O", 0.3673, 0.1722, 0.9632], ["O", 0.3317, 0.6443, 0.6056], ["O", 0.0319, 0.1367, 0.8928], ["O", 0.9897, 0.3108, 0.767], ["Nb", 0.1164, 0.4962, 0.8313], ["Nb", 0.6341, 0.7778, 0.7451], ["O", 0.8398, 0.6895, 0.9612], ["O", 0.473, 0.4924, 0.9617], ["O", 0.2309, 0.4593, 0.9115], ["O", 0.8136, 0.1404, 0.6088], ["Nb", 0.4131, 0.1772, 0.9275], ["O", 0.1737, 0.3497, 0.9649], ["N", 0.9668, 0.9754, 0.6067], ["O", 0.8118, 0.7677, 0.745], ["O", 0.6973, 0.8329, 0.9632], ["O", 0.172, 0.3949, 0.8095], ["O", 0.5683, 0.1943, 0.6574], ["O", 0.235, 0.1749, 0.8013], ["O", 0.6279, 0.0501, 0.7006], ["Nb", 0.6553, 0.147, 0.6301], ["O", 0.6616, 0.9902, 0.6505], ["O", 0.3829, 0.0749, 0.8404], ["N", 0.5697, 0.7756, 0.7086], ["O", 0.2992, 0.0697, 0.7028], ["O", 0.4706, 0.8401, 0.9136], ["Nb", 0.9915, 0.9721, 0.7385], ["O", 0.5967, 0.2324, 0.9217], ["Nb", 0.4842, 0.3589, 0.6297], ["Nb", 0.1408, 0.9005, 0.6905], ["Nb", 0.8897, 0.6451, 0.7333], ["O", 0.3779, 0.2015, 0.6075], ["O", 0.0401, 0.9708, 0.8511], ["Nb", 0.2184, 0.6861, 0.7181], ["O", 0.9594, 0.4514, 0.81], ["O", 0.1507, 0.4541, 0.6524], ["O", 0.9877, 0.9891, 0.9619], ["O", 0.5716, 0.2592, 0.7086], ["O", 0.6276, 0.9144, 0.7697], ["O", 0.4853, 0.9723, 0.964], ["O", 0.1329, 0.8405, 0.6037], ["Nb", 0.8453, 0.841, 0.9437], ["Nb", 0.7101, 0.3741, 0.6827], ["N", 0.3558, 0.8572, 0.6969], ["Nb", 0.3111, 0.5018, 0.6289], ["Nb", 0.4568, 0.0651, 0.7146], ["N", 0.9734, 0.8415, 0.905], ["O", 0.8528, 0.3486, 0.7065]]}, "definitions": "The barrier for holes is the channel's valence edge less the insulator's, and that for electrons is the insulator's conduction edge less the channel's. By our own rule, the glass's valence edge passes over one filled level for every 20 anions, which in oxides usually puts it 0.2 to 0.7 eV under the highest, and with nitrogen can put it further. Its conduction edge passes over up to as many empty levels that are spread over fewer than ten atoms.", "run_times": ["r²SCAN and HSE06 on the channel's crystal (4 atoms): 11 s on 16 vCPUs (Intel Xeon).", "melt, quench and vibrations of the glass with PET-MAD, 6 runs (101 atoms): 862 to 1,415 s each on 4 vCPUs (AMD EPYC, Intel Xeon).", "r²SCAN relaxation of the glass in the DFT code, 6 runs (101 atoms): 266 to 658 s each on 16 vCPUs (AMD EPYC).", "levels of the glass in the DFT code, once with HSE06 and twice with dielectric-dependent PBE0, 6 runs (101 atoms): 251 to 495 s each on 16 vCPUs (AMD EPYC, Intel Xeon).", "melt and quench of the insulator on the channel with PET-MAD, 10 runs (284 atoms): 994 to 1,661 s each on 16 vCPUs (AMD EPYC, Intel Xeon).", "r²SCAN relaxation of the stack in the DFT code, 10 runs (374 atoms): 409 to 1,223 s each on 16 vCPUs (AMD EPYC, Intel Xeon)."]}